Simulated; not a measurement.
{"formula": "V2MnCo9", "space_group": "P4/mmm", "property": "optical response and colour of a metal", "method": {"name": "r²SCAN", "program": "dft", "known_error": "In our tests on 21 metals, its reflectance near 633 nm missed the measured one by 4 percentage points in the median, but by 19 to 28 in copper, TiN and AuAl₂, and in an earlier test by 38 in VN."}, "notes": ["The spectrum is that of independent particles, without local fields or spin–orbit coupling. The free electrons' damping isn't calculated, but taken as 0.1 eV. The transitions between bands are smeared by 0.1 eV, and their lifetimes, which would smooth peaks and dips, are left out.", "A reflectance is a flat surface's at normal incidence, and the colour is that of its mirror reflection in daylight. They and ε are means over polarisations. The film is free-standing and has that mean ε, and the sunlight is AM1.5G. The sphere is far smaller than the wavelength, and a value for a range is a mean over photon energy. The dip is the lowest clear local minimum from 390 to 750 nm, and its place is only rough.", "These are the figures of the magnetic order that is given, and can change much with that order. The plasma energy and colour can be far off if the moments are false.", "The lowest plasmon is taken as the first energy at which ε₁ rises through zero with an ε₂ under 2, or under 5 if that zero is sharp. The strongest peak of energy loss can lie far higher. Over 8 eV ε₁ often grazes zero, so the plasmon can be many eV wide, and another zero could have counted. Its energy hasn't been tested against measurement.", "The remaining notes are on the crystal's structure and ground state.", "r²SCAN puts the magnetic metals Cr, Fe and Co too low in energy beside many of their compounds, so one that has been made can seem unstable, most of all where that element is among its competing phases.", "r²SCAN can give a metal moments that are too large, or that the real one lacks, and can choose the wrong order."], "structure": {"cell": {"a": 3.542, "c": 10.718}, "sites": [["V", "2g", 0, 0, 0.3353], ["Mn", "1a", 0, 0, 0], ["Co", "1c", 0.5, 0.5, 0], ["Co", "2e", 0, 0.5, 0.5], ["Co", "2h", 0.5, 0.5, 0.3372], ["Co", "4i", 0, 0.5, 0.1727]], "relaxed_in": "r²SCAN", "starting_structure": "a calculated one from the Alexandria database"}, "values": {"unscreened_plasma_energy_of_free_electrons_eV": 3.85, "least_unscreened_plasma_energy_over_polarisations_eV": 3.03, "polarisation_of_plasmon_and_onset": "across c", "lowest_plasmon_eV": 12.11, "interband_onset_eV": null, "reflectance_percent": {"450 nm": 62, "550 nm": 61, "633 nm": 62, "650 nm": 62}, "permittivity_at_633_nm": {"ε1": -2.8, "ε2": 31}, "dip_in_reflectance": {"wavelength_nm": 520, "reflectance_percent": 59}, "interband_ε2": {"0.5 eV": 71, "0.75 eV": 63, "1 eV": 57, "1.25 eV": 57, "1.5 eV": 44, "2 eV": 31, "3 eV": 24, "5 eV": 6.1}, "plasmonic_quality_−ε1/ε2_at_633_nm": 0.09, "colour_CIELAB": {"L*": 83, "a*": 2, "b*": 0, "C*": 2}, "sunlight_absorbed_by_an_opaque_piece_percent": 34, "daylight_through_a_10_nm_film_percent": 15, "width_of_hyperbolic_range_eV": 0.0, "absorption_of_a_small_sphere_in_water_um2_per_um3": {"400 to 700 nm": 9.8, "700 to 1350 nm": 3.1}, "mean_interband_ε2_from_800_to_2500_nm": 58}, "ground_state": {"method": "r²SCAN", "program": "dft", "energy_above_hull_meV_per_atom": 91, "magnetic_order": "ferrimagnetic"}, "notes_on_the_results": {"notes": ["The free electrons' plasma energy is 3.85 eV (4.2 across c and 3.0 along c). The plasmon is given for light polarised across c, where the crystal conducts best. That polarisation's ε₁ first rises through zero at 0.62 eV, but with an ε₂ of 69 that is too damped to count as a plasmon. The lowest zero that is sharp, or has little loss, is the plasmon at 12.11 eV.", "For light polarised across c, the ε₂ of the transitions between bands is already over 1 at 0.3 eV, the lowest energy that is looked at, so no onset is given. A clear window, in which it stays under 1 just above the plasmon, is looked for only where the plasmon lies under 5 eV.", "At 633 nm, depending on the polarisation, it reflects 61% across c and 65% along c, a contrast of 4 points.", "The absorption of a small sphere of it in water has no strong, clear peak between 0.5 and 5 eV, but rises to 79 μm² per μm³ by 5 eV. The sphere's plasmon needs ε₁ near −3.5 and a small ε₂.", "From 1.12 eV to 1.37 eV, ε₁ is negative for one polarisation and positive for another. But to count as hyperbolic it has to be larger in size than ε₂ in both, and no such range is 0.05 eV wide. Within that stretch it comes nearest at 1.27 eV, where ε is −8.0 + 53i across c and 9.7 + 65i along c."]}, "run_times": {"this_property": ["r²SCAN single point with independent-particle optics (12 atoms, 726 k-points, 363-point k-mesh for the optics, 210 bands, k·p interpolation between the k-points, spin-polarised): 3.0 min on 16 vCPUs (Intel Xeon)."]}}